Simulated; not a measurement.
{"title": "On CuCl₂(001), Hhfac hands one hfac to one Cu atom, and leaves with one of the surface's halogen atoms", "sort": "barrier of a ligand exchange", "process": "A model of a step in thermal atomic layer etching. Materials and reagents are varied systematically, so this pair needn't be a known or workable etch.", "equation": "Cl* + Hhfac → hfac* + HCl", "notation": "A star marks what is bound to the surface. Each gas is the one written molecule, though some would condense or form dimers, as those of Al and Ga do strongly. hfac is hexafluoroacetylacetonate.", "surface": "CuCl₂(001). The reacting atom is one of the top Cu atoms, chosen for its low coordination. It starts with 4 Cl as neighbours, of which no Cl is terminal. Only paths that hand the ligand to that atom were searched.", "series": [{"series": "On chlorides, heavier halides and chlorinated surfaces, Hhfac hands one hfac to a metal atom, and leaves with one of the surface's halogen atoms", "what_changes": "the surface", "here": "CuCl₂(001)"}, {"series": "On CuCl₂(001), HL hands one L to one Cu atom, and leaves with one of the surface's halogen atoms", "what_changes": "the ligand L", "here": "hfac"}], "method": {"slab": "The slab was cut from the crystal, at r²SCAN+rVV10's lattice, as a stoichiometric and nonpolar one whose ending the learned potential PET-MAD chose. Both its sides were relaxed in r²SCAN+rVV10 before its lowest atoms were held. Its ions start in high spin, all parallel. The searches for lower electronic states keep that order, and no Hubbard U is used. For this record DFT relaxed all but the 30 held atoms of the slab's 90 (Cu₃₀Cl₆₀), in a periodic cell of 13.04 by 13.04 Å at 101° (1.67 nm²) that is 27.5 Å high.", "dft": "Plane-wave PAW DFT, with a cutoff of 570 eV (around which the plane waves fade out), the Γ point alone, Gaussian smearing of 0.02 eV and a dipole correction. Each gas is one molecule in a box, at the same cutoff. Structures were converged on r²SCAN+rVV10's own forces, to 0.03 eV/Å unless a doubt says otherwise, by our optimiser, in which a learned potential only chooses the next point. Each energy is then a single point with a search for lower electronic states, magnetic ones included. The values in HSE06-D3(BJ), rev-vdW-DF2 and RPBE are such single points on r²SCAN+rVV10's structures, and not those methods' own minima or saddles. RPBE has no dispersion term, so can put a state that dispersion binds, as it does a large adsorbed molecule, far too high.", "search": "Paths were searched with the potential PET-MAD (PET-MAD-S 1.6, learned from r²SCAN without spin), with D3(BJ) added. From 32 choices of reacting atoms it relaxed 470 poses with the bonds half made, tried to climb from 65 of them to saddles, and drove the bonds from 30 other starts, and found 29 paths, repeats included. The choices were of these sorts: H goes to a bridging Cl of the same Cu atom; H goes to a bridging Cl that isn't bonded to that Cu atom. 6 of the lowest paths were then tried in the DFT run that was kept. The record gives one that runs downhill from the gas if there is one, and otherwise the lowest, preferring those without side reactions. Each saddle has a negative curvature in DFT, and was followed down on both sides. A lower path, or another reaction altogether, may exist. Any barrier between the gas and the path's start wasn't searched for in DFT. Where a path's products lie above its saddle, it was ranked mostly by their energy in the potential. The potential also searched for deeper bound states, from about 30 starts in which the ligand had already passed. In r²SCAN+rVV10, none had a rise to the products over 0.1 eV above the path's largest.", "zero_point_terms": "They are harmonic, from the vibrations of 18 atoms at and around the reacting bonds, with all the others held. None is given for a value whose free molecule isn't wholly among those atoms.", "warnings": "The optimiser's points go through the program's interface for dynamics, which can warn of a trajectory's energy whenever the search jumps to an unrelated structure. A real change of electronic state at a given structure shows against its single point, and is then listed as a doubt."}, "known_errors": ["This sort missed our check against the temperatures at which chlorosilanes begin to exchange Cl for F on fluoride powders, which tests only an order. Over 14 cases, the path's highest point over the free reagent in r²SCAN+rVV10 put 16 of 22 like pairs (73%) in the measured order, where the mark was 75% and chance gives 50%. No other reagent or sort of surface was tested. Si(CH₃)₄, which doesn't react, lay above SiCl₄ on 5 of the 5 fluorides that have both values, where the mark was 5 of 6. No single step's measured barrier was found.", "A search with twice the effort and another seed led DFT to a highest saddle or a product over 0.1 eV lower in 8 of 28 repeated cases (by up to 1.19 eV), and to another sort of outcome in 3. On bare oxides alone, it found a lower one in 4 of 7. A finer k-mesh changed 14 cases' energies by 0.003 eV on average (0.4% of their mean size), and by at most 0.01.", "Molecules and crystals passed our check of the changes between like cases, against measured or tabulated enthalpies, which include the vibrations that these energies lack. r²SCAN+rVV10's mean errors, with their shares of the enthalpies' mean size, were 0.17 eV (5%) for 19 sublimations of halides, 0.10 eV (9%) for 13 gaseous dimers and adducts, 0.31 eV (33%) for 9 gas reactions that each exchange two to four F for Cl (half of it from InF₃ alone) and 0.33 eV (35%) for 4 reactions that form gaseous acetylacetonates. In the first two groups its values mostly lie above the enthalpies. On r²SCAN+rVV10's structures the four shares were 4, 8, 50 and 52% in HSE06-D3(BJ); 11, 10, 39 and 46% in rev-vdW-DF2; 43, 42, 41 and 53% in RPBE; 4, 5, 35 and 24% in ωB97M-V.", "Energies are electronic ones, extrapolated to no smearing, with no zero-point, thermal or entropy terms and no spin–orbit coupling. They hold for this slab and coverage, and the slab's size wasn't varied for this case."], "doubts": ["Some of these results are doubtful; see the notes after them."], "reacting_bonds": {"site_and_mechanism": "H goes to a bridging Cl that isn't bonded to that Cu atom", "bonds_to_form": ["O92–Cu22", "H91–Cl47"], "bonds_to_break": ["H91–O104"], "bonds_free_to_break_or_stay": ["Cl47–Cu6", "Cl47–Cu30"]}, "outcome": "One saddle was found on the path. The step's largest rise is from the adsorbed complex to the products apart.", "values": [{"quantity": "barrier", "definition": "The energy of the saddle less that of the adsorbed complex. The path itself starts 1.21 eV above the latter, and no barrier between those two was calculated.", "eV": {"r²SCAN+rVV10": 1.87, "HSE06-D3(BJ)": 2.13, "rev-vdW-DF2": 1.61, "RPBE": 1.71}, "agreement": "The slab's 3 methods with dispersion span 0.52 eV, or 28% of r²SCAN+rVV10's value.", "zero_point_term_to_add_eV": {"r²SCAN+rVV10": -0.14}}, {"quantity": "saddle's energy from the gas", "definition": "The energy of the saddle less that of the reactants apart. It's negative where the saddle lies below the gas's level.", "eV": {"r²SCAN+rVV10": 1.38, "HSE06-D3(BJ)": 1.69, "rev-vdW-DF2": 1.19, "RPBE": 2.03}, "agreement": "The slab's 3 methods with dispersion agree on the sign, and span 0.50 eV, or 36% of r²SCAN+rVV10's value. RPBE, without dispersion, has the same sign as r²SCAN+rVV10."}, {"quantity": "reverse barrier", "definition": "The energy of the saddle less that of the path's end.", "eV": {"r²SCAN+rVV10": 0.02, "HSE06-D3(BJ)": 0.02, "rev-vdW-DF2": 0.35, "RPBE": 0.18}, "agreement": "The slab's 3 methods with dispersion span 0.33 eV.", "zero_point_term_to_add_eV": {"r²SCAN+rVV10": -0.03}}, {"quantity": "largest rise", "definition": "Each method's own largest rise from one state to a later one, between the reactants and the products, among the states that it calculated. In r²SCAN+rVV10 it's from the adsorbed complex to the products apart.", "eV": {"r²SCAN+rVV10": 2.29, "HSE06-D3(BJ)": 2.52, "rev-vdW-DF2": 1.84, "RPBE": 2.03}, "agreement": "The slab's 3 methods with dispersion span 0.68 eV, or 30% of r²SCAN+rVV10's value.", "zero_point_term_to_add_eV": {"r²SCAN+rVV10": -0.16}}, {"quantity": "adsorption energy", "definition": "The energy of the adsorbed complex less that of the reactants apart. It's negative where the gas binds, before it reacts. Only places near the reacting sites were searched.", "eV": {"r²SCAN+rVV10": -0.49, "HSE06-D3(BJ)": -0.44, "rev-vdW-DF2": -0.42, "RPBE": 0.32}, "agreement": "The slab's 3 methods with dispersion agree on the sign, and span 0.07 eV, or 14% of r²SCAN+rVV10's value. RPBE, without dispersion, has the opposite sign to r²SCAN+rVV10."}, {"quantity": "reaction energy", "definition": "The energy of the products apart less that of the reactants apart. It's negative where the step releases energy. The surface after was relaxed from this path's end, and may not be in its lowest form.", "eV": {"r²SCAN+rVV10": 1.81, "HSE06-D3(BJ)": 2.07, "rev-vdW-DF2": 1.42, "RPBE": 1.64}, "agreement": "The slab's 3 methods with dispersion agree on the sign, and span 0.65 eV, or 36% of r²SCAN+rVV10's value. RPBE, without dispersion, has the same sign as r²SCAN+rVV10."}, {"quantity": "reaction energy before anything leaves", "definition": "The energy of the path's end less that of the reactants apart.", "eV": {"r²SCAN+rVV10": 1.36, "HSE06-D3(BJ)": 1.67, "rev-vdW-DF2": 0.84, "RPBE": 1.85}, "agreement": "The slab's 3 methods with dispersion agree on the sign, and span 0.83 eV, or 61% of r²SCAN+rVV10's value. RPBE, without dispersion, has the same sign as r²SCAN+rVV10."}, {"quantity": "desorption energy of what leaves", "definition": "The energy of the products apart less that of the path's end. It includes the surface's relaxation afterwards, and no barrier to it was searched for.", "eV": {"r²SCAN+rVV10": 0.45, "HSE06-D3(BJ)": 0.4, "rev-vdW-DF2": 0.58, "RPBE": -0.21}, "agreement": "The slab's 3 methods with dispersion agree on the sign, and span 0.18 eV, or 40% of r²SCAN+rVV10's value. RPBE, without dispersion, has the opposite sign to r²SCAN+rVV10.", "zero_point_term_to_add_eV": {"r²SCAN+rVV10": -0.05}}, {"quantity": "reaction energy once the surface has settled", "definition": "The same equation's energy, with the surface after in the lowest form that a separate search found for the ligand on that atom. It was relaxed by DFT, at a cutoff of 570 eV throughout, and no path to it was calculated. This record's doubts don't cover that form. In that form the metal atom has moved by 1.8 Å, and the value includes that.", "eV": {"r²SCAN+rVV10": 1.43, "rev-vdW-DF2": 1.35, "RPBE": 1.48, "HSE06-D3(BJ)": 1.65}, "agreement": "The slab's 3 methods with dispersion agree on the sign, and span 0.30 eV, or 21% of r²SCAN+rVV10's value. RPBE, without dispersion, has the same sign as r²SCAN+rVV10."}], "rate_constants": {"about": "log₁₀ of rates in s⁻¹ over one saddle at one site, by harmonic transition-state theory. Each takes its method's energies, and r²SCAN+rVV10's quantum vibrations of the atoms that the zero-point terms cover, with those under 50 cm⁻¹ raised to that. The spread is that of the methods with dispersion. It isn't the whole error, since tunnelling, other paths, anharmonic motion and the other atoms' entropy are left out. None is given where a barrier is too low for the theory, or from a molecule that the method binds by under 3kT. They haven't been checked against measurements, and aren't rates of growth or etching.", "tables": [{"of": "From the adsorbed complex over the saddle. The molecule can desorb instead, so this doesn't rank gases by how readily they react. The products lie above this saddle, so the whole step can be far slower.", "rates": [{"celsius": 150, "log10_per_second": {"r²SCAN+rVV10": -8.1, "HSE06-D3(BJ)": -11.3, "rev-vdW-DF2": -5.0, "RPBE": null}, "spread_in_decades": 6.3}, {"celsius": 250, "log10_per_second": {"r²SCAN+rVV10": -4.1, "HSE06-D3(BJ)": -6.7, "rev-vdW-DF2": -1.6, "RPBE": null}, "spread_in_decades": 5.1}, {"celsius": 350, "log10_per_second": {"r²SCAN+rVV10": -1.4, "HSE06-D3(BJ)": -3.6, "rev-vdW-DF2": 0.7, "RPBE": null}, "spread_in_decades": 4.3}]}, {"of": "Backwards from the path's end over the saddle. The molecule can desorb instead, so this doesn't rank gases by how readily they react.", "rates": [{"celsius": 150, "log10_per_second": {"r²SCAN+rVV10": null, "HSE06-D3(BJ)": null, "rev-vdW-DF2": 8.4, "RPBE": null}}, {"celsius": 250, "log10_per_second": {"r²SCAN+rVV10": null, "HSE06-D3(BJ)": null, "rev-vdW-DF2": 9.1, "RPBE": null}}, {"celsius": 350, "log10_per_second": {"r²SCAN+rVV10": null, "HSE06-D3(BJ)": null, "rev-vdW-DF2": 9.6, "RPBE": null}}]}]}, "notes": ["The first search's path had its top at +1.96 eV from the reactants apart in r²SCAN+rVV10, and a saddle at which none of the step's bonds was clearly changing. So the search was repeated from another seed. This record gives the second path. The first's reaction energy is +1.74 eV.", "HSE06-D3(BJ)'s values are less sure, since the program warned of the saddle and the surface after the step (lower energy magnetic state).", "rev-vdW-DF2's values are less sure, since the program warned of the surface before the step, the saddle, the path's end, the adsorbed complex and the surface after the step (lower energy magnetic state, changed order, unconfirmed state).", "RPBE's values are less sure, since the program warned of the surface before the step, the saddle, the path's end, the adsorbed complex and the surface after the step (lower energy magnetic state).", "In 6 of the slabs the program warned of a lower magnetic state than the order that is kept."], "states": {"about": "All of these are r²SCAN+rVV10's, unless a key names another method. An atom's number is its place in the cell, and a bonded neighbour is any atom within about 1.3 times the sum of the covalent radii, which at a saddle can be a mere contact. Energies count from the surface before the step, with any arriving gas far away. An imaginary wavenumber is from DFT's curvature along a direction that the optimiser's model gave, so its size is a lower limit. Stiff vibrations are the harmonic ones above 1300 cm⁻¹, of the atoms around the reacting bonds alone. Atoms' moments are Hirshfeld's. A slab's gap and edges are those of the whole thin slab at its k-points, surface states and underside included, so they aren't the material's own. Where a molecule has no bound empty level, its LUMO is a state of its box. The dipole is the whole cell's, and is positive where its positive end is on top.", "in_order": [{"state": "the surface before the step", "is": "a minimum", "lengths_Å": {"Cl47–Cu6": 2.28, "Cl47–Cu30": 2.28}, "bonded_neighbours_Å": {"Cu6": "Cl52 2.28, Cl55 2.28, Cl44 2.28, Cl47 2.28", "Cu22": "Cl46 2.28, Cl54 2.28, Cl73 2.28, Cl81 2.28", "Cu30": "Cl79 2.28, Cl90 2.28, Cl44 2.28, Cl47 2.28", "Cl47": "Cu6 2.28, Cu30 2.28"}, "bader_charges_e": {"Cu6": 1.01, "Cu22": 1.01, "Cu30": 1.01, "Cl47": -0.51}, "moments_muB": {"cell": 30.0, "Cu22": 0.58}, "gap_eV": {"r²SCAN+rVV10": 0.87, "HSE06-D3(BJ)": 2.53}, "band_edges_from_the_vacuum_eV": {"r²SCAN+rVV10": {"highest_filled": -7.12, "lowest_empty": -6.25}, "HSE06-D3(BJ)": {"highest_filled": -7.99, "lowest_empty": -5.46}}, "dipole_e_Å": 0.0}, {"state": "the arriving gas", "is": "a molecule of C₅H₂O₂F₆", "lengths_Å": {"H91–O104": 1.01}, "stiff_vibrations_per_cm": [1388, 1543, 1665, 2895], "bonded_neighbours_Å": {"H91": "O104 1.01", "O92": "C93 1.23", "O104": "H91 1.01, C99 1.31"}, "bader_charges_e": {"H91": 0.65, "O92": -1.15, "O104": -1.16}, "homo_lumo_gap_eV": {"r²SCAN+rVV10": 3.76, "HSE06-D3(BJ)": 4.67}}, {"state": "the adsorbed complex", "is": "a minimum off the path, the lowest that was found with the gas whole, which may lie at another site", "energy_eV": -0.49, "lengths_Å": {"H91–O104": 1.02, "F102–Cl73": 3.15, "C93–Cl47": 3.28}, "stiff_vibrations_per_cm": [1384, 1545, 1654, 2807], "bonded_neighbours_Å": {"Cl47": "Cu6 2.28, Cu30 2.28", "Cl73": "Cu18 2.28, Cu22 2.28", "H91": "O104 1.02", "C93": "O92 1.24, C98 1.43, C94 1.54", "F102": "C100 1.33", "O104": "H91 1.02, C99 1.30"}, "bader_charges_e": {"Cl47": -0.51, "Cl73": -0.51, "H91": 0.65, "C93": 0.99, "F102": -0.67, "O104": -1.16, "sum over the atoms from the gas": -0.03}, "moments_muB": {"cell": 30.0, "Cu22": 0.58}, "gap_eV": {"r²SCAN+rVV10": 0.86, "HSE06-D3(BJ)": 2.53}, "dipole_e_Å": -0.05}, {"state": "the path's start", "is": "a minimum", "energy_eV": 0.73, "lengths_Å": {"O92–Cu22": 2.16, "H91–Cl47": 2.65, "H91–O104": 0.97, "Cl47–Cu6": 2.31, "Cl47–Cu30": 2.27}, "other_bonds_since_the_reactants": "Cu6–Cl46 and Cu22–Cl55 formed, and Cu22–Cl46 parted"}, {"state": "the saddle", "is": "a saddle", "energy_eV": 1.38, "lengths_Å": {"O92–Cu22": 1.94, "H91–Cl47": 1.42, "H91–O104": 1.4, "Cl47–Cu6": 3.11, "Cl47–Cu30": 2.86}, "angles_deg": {"O104–H91–Cl47": 174, "Cu6–Cl47–H91": 97, "Cu30–Cl47–H91": 170}, "imaginary_wavenumber_per_cm": 65, "stiff_vibrations_per_cm": [1520, 1623], "bonded_neighbours_Å": {"Cu6": "Cl44 2.24, Cl46 2.24, Cl55 2.25, Cl52 2.29", "Cu22": "O92 1.94, O104 2.02, Cl73 2.27, Cl81 2.28, Cl55 2.61", "Cu30": "Cl44 2.22, Cl90 2.23, Cl79 2.29, Cl40 2.44", "Cl47": "H91 1.42", "H91": "Cl47 1.42", "O92": "C93 1.24, Cu22 1.94", "O104": "C99 1.29, Cu22 2.02"}, "bader_charges_e": {"Cu6": 1.0, "Cu22": 1.13, "Cu30": 1.01, "Cl47": -0.52, "H91": 0.49, "O92": -1.14, "O104": -1.16}, "moments_muB": {"cell": 30.0, "Cu22": 0.62}, "gap_eV": {"r²SCAN+rVV10": 0.23, "HSE06-D3(BJ)": 1.75}, "dipole_e_Å": 0.58, "other_bonds_since_the_reactants": "Cu6–Cl46 formed, and Cu22–Cl46 and Cu22–Cl54 parted"}, {"state": "the path's end", "is": "a minimum", "energy_eV": 1.36, "lengths_Å": {"O92–Cu22": 1.93, "H91–Cl47": 1.33, "H91–O104": 1.67, "Cl47–Cu6": 3.25, "Cl47–Cu30": 3.07}, "stiff_vibrations_per_cm": [1436, 1614, 2249], "bonded_neighbours_Å": {"Cu6": "Cl46 2.24, Cl44 2.25, Cl55 2.25, Cl52 2.28", "Cu22": "O92 1.93, O104 1.97, Cl81 2.27, Cl73 2.30, Cl55 2.64", "Cu30": "Cl44 2.21, Cl90 2.23, Cl79 2.27, Cl40 2.37", "Cl47": "H91 1.33", "H91": "Cl47 1.33", "O92": "C93 1.25, Cu22 1.93", "O104": "C99 1.28, Cu22 1.97"}, "bader_charges_e": {"Cu6": 1.0, "Cu22": 1.13, "Cu30": 0.99, "Cl47": -0.43, "H91": 0.41, "O92": -1.14, "O104": -1.17}, "moments_muB": {"cell": 30.0, "Cu22": 0.62}, "gap_eV": {"r²SCAN+rVV10": 0.19, "HSE06-D3(BJ)": 1.66}, "dipole_e_Å": 0.43, "other_bonds_since_the_reactants": "Cu6–Cl46, Cu22–O104 and Cu30–Cl40 formed, and Cu22–Cl46 and Cu22–Cl54 parted"}, {"state": "the surface after the step", "is": "a minimum", "lengths_Å": {"O92–Cu22": 1.93}, "stiff_vibrations_per_cm": [1461, 1600], "bonded_neighbours_Å": {"Cu6": "Cl46 2.22, Cl55 2.24, Cl44 2.25, Cl52 2.25", "Cu22": "O104 1.92, O92 1.93, Cl81 2.29, Cl73 2.30, Cl55 2.67", "Cu30": "Cl44 2.20, Cl90 2.22, Cl79 2.25, Cl40 2.36", "O92": "C93 1.26, Cu22 1.93", "O104": "C99 1.26, Cu22 1.92"}, "bader_charges_e": {"Cu6": 0.98, "Cu22": 1.14, "Cu30": 0.99, "O92": -1.14, "O104": -1.15}, "moments_muB": {"cell": 30.0, "Cu22": 0.62}, "gap_eV": {"r²SCAN+rVV10": 0.16, "HSE06-D3(BJ)": 1.62}, "band_edges_from_the_vacuum_eV": {"r²SCAN+rVV10": {"highest_filled": -6.86, "lowest_empty": -6.7}, "HSE06-D3(BJ)": {"highest_filled": -7.73, "lowest_empty": -6.11}}, "dipole_e_Å": 0.17, "other_bonds_since_the_reactants": "Cu6–Cl46, Cu22–O104 and Cu30–Cl40 formed, and Cu22–Cl46 and Cu22–Cl54 parted"}, {"state": "the leaving gas", "is": "a molecule of HCl", "lengths_Å": {"H91–Cl47": 1.28}, "stiff_vibrations_per_cm": [2970], "bonded_neighbours_Å": {"Cl47": "H91 1.28", "H91": "Cl47 1.28"}, "bader_charges_e": {"Cl47": -0.29, "H91": 0.29}, "homo_lumo_gap_eV": {"r²SCAN+rVV10": 7.77, "HSE06-D3(BJ)": 8.29}}]}, "structures": {"about": "Positions in Å of the reacting groups and the atoms that hold them, with the vacuum along +z. The minima and saddles are r²SCAN+rVV10's. The slab is periodic in its plane, so two bonded atoms may be printed a cell apart.", "the path's start": "Cu6 9.31 7.35 12.80; Cu22 5.86 7.32 14.47; Cu30 11.57 9.75 13.00; Cl40 9.56 11.34 11.72; Cl44 11.21 7.93 11.65; Cl46 7.66 8.72 11.66; Cl47 9.93 8.93 14.35; Cl52 8.98 5.39 11.68; Cl54 5.37 6.38 12.37; Cl55 7.94 6.38 14.46; Cl73 6.20 9.70 14.44; Cl79 13.21 10.55 11.69; Cl81 3.64 7.33 14.77; Cl90 11.97 11.50 14.43; H91 8.54 9.41 16.56; O92 5.90 6.79 16.56; C93 6.58 6.26 17.43; C94 5.99 5.00 18.12; F95 4.78 4.71 17.66; F96 6.80 3.95 17.91; F97 5.91 5.19 19.45; C98 7.88 6.63 17.90; C99 8.50 7.78 17.53; C100 9.94 8.04 17.98; F101 10.25 9.33 17.76; F102 10.10 7.79 19.28; F103 10.79 7.28 17.30; O104 7.93 8.69 16.78; H105 8.39 5.97 18.59", "the saddle": "Cu6 9.01 7.28 12.58; Cu22 6.03 7.77 15.50; Cu30 11.42 9.95 12.86; Cl40 9.59 11.30 11.98; Cl44 10.93 8.08 11.77; Cl46 7.52 8.86 12.01; Cl47 9.69 9.14 14.99; Cl52 9.09 5.22 11.61; Cl54 5.45 6.02 11.68; Cl55 7.80 6.34 14.23; Cl73 6.16 9.94 14.84; Cl79 13.28 10.51 11.64; Cl81 4.07 7.40 14.40; Cl90 12.00 11.46 14.39; H91 8.66 8.68 15.85; O92 5.56 6.22 16.57; C93 6.24 5.71 17.48; C94 5.68 4.39 18.06; F95 4.49 4.09 17.55; F96 6.53 3.39 17.80; F97 5.56 4.49 19.39; C98 7.44 6.17 18.03; C99 8.07 7.30 17.57; C100 9.43 7.68 18.19; F101 9.57 9.00 18.25; F102 9.56 7.18 19.42; F103 10.42 7.18 17.43; O104 7.66 8.08 16.64; H105 7.89 5.61 18.84", "the path's end": "Cu6 8.95 7.31 12.59; Cu22 5.93 7.76 15.57; Cu30 11.36 10.07 12.71; Cl40 9.51 11.33 11.98; Cl44 10.88 8.12 11.77; Cl46 7.46 8.89 12.06; Cl47 9.72 9.17 15.15; Cl52 9.06 5.25 11.63; Cl54 5.44 6.03 11.68; Cl55 7.77 6.38 14.27; Cl73 6.14 9.95 14.90; Cl79 13.30 10.52 11.62; Cl81 4.04 7.43 14.36; Cl90 11.94 11.49 14.33; H91 8.68 8.77 15.89; O92 5.39 6.19 16.56; C93 6.03 5.65 17.49; C94 5.42 4.32 18.02; F95 4.27 4.03 17.43; F96 6.29 3.32 17.80; F97 5.22 4.41 19.34; C98 7.20 6.09 18.10; C99 7.83 7.25 17.70; C100 9.16 7.62 18.38; F101 9.30 8.94 18.46; F102 9.25 7.11 19.61; F103 10.18 7.13 17.65; O104 7.46 8.05 16.78; H105 7.62 5.51 18.91"}, "notes_on_the_results": {"doubts": ["The path's start lies 1.21 eV above the adsorbed complex. No path up to it was converged, so a higher saddle may lie there.", "The potential also found a route to the products apart with no saddle, whose top it puts at +1.1 eV, so the gas may be able to leave without crossing this one.", "By the surface after the step, Cu22 has lost 2 further bonds and risen 2.4 Å. So this path also pulls that atom from its site, and says little about the step at a more open one.", "In the path's end and the surface after the step the gap has closed, or nearly, so electrons have probably moved in a way that this functional and cell describe poorly.", "DFT also converged a saddle 0.52 eV lower, on a proposed path that the kept run didn't follow. That may belong to only a part of the step or lead to a poorer product, or the barrier may be that much lower.", "This path leaves the surface 0.38 eV above its lowest form, so its reaction energy, and any rise to its products, overstate what the exchange has to cost once the metal atom can move."]}, "run_times": ["search for a molecule's low forms with the learned potential OrbMol-v2, 2 runs (2 to 15 atoms): 9 to 82 s each on 8 vCPUs (AMD EPYC).", "search for the step's paths with the learned potential PET-MAD and D3(BJ), 2 runs (105 atoms): 5,859 to 14,758 s each on 16 vCPUs (AMD EPYC).", "r²SCAN+rVV10 relaxation, with the learned potential PET-MAD choosing the steps, 15 runs (90 to 105 atoms): 189 to 1,179 s each on 16 vCPUs (AMD EPYC, AMD EPYC 9755, Intel Xeon, Intel Xeon 6975P-C).", "r²SCAN+rVV10 single point, with a search for lower electronic states, 23 runs (90 to 105 atoms): 126 to 589 s each on 16 vCPUs (AMD EPYC, AMD EPYC 9755, Intel Xeon, Intel Xeon 6975P-C, Intel Xeon Platinum 8488C).", "r²SCAN+rVV10 relaxation of a molecule in the DFT code, with the learned potential PET-MAD choosing the steps, 4 runs (2 to 15 atoms): 12 to 44 s each on 8 vCPUs (AMD EPYC, AMD EPYC 9755).", "r²SCAN+rVV10 single point of a molecule in the DFT code, with a search for lower electronic states, 5 runs (2 to 15 atoms): 19 to 38 s each on 8 vCPUs (AMD EPYC, AMD EPYC 9755).", "r²SCAN+rVV10 search for saddles and their ends in the DFT code, with the learned potential PET-MAD choosing the steps, 2 runs (105 atoms): 16,648 to 18,059 s each on 16 vCPUs (AMD EPYC, Intel Xeon Platinum 8259CL).", "rev-vdW-DF2 single point of a molecule in the DFT code, with a search for lower electronic states, 3 runs (2 to 15 atoms): 13 to 22 s each on 8 vCPUs (AMD EPYC).", "RPBE single point of a molecule in the DFT code, with a search for lower electronic states, 3 runs (2 to 15 atoms): 6 to 12 s each on 8 vCPUs (AMD EPYC).", "HSE06-D3(BJ) single point of a molecule in the DFT code, with a search for lower electronic states, 2 runs (15 atoms): 17 to 19 s each on one H200.", "HSE06-D3(BJ) single point of a molecule in the DFT code, with a search for lower electronic states, 2 runs (2 atoms): 16 to 17 s each on 8 vCPUs (AMD EPYC).", "rev-vdW-DF2 single point, with a search for lower electronic states, 2 runs (90 to 103 atoms): 92 to 431 s each on 16 vCPUs (AMD EPYC, Intel Xeon).", "RPBE single point, with a search for lower electronic states, 2 runs (90 to 103 atoms): 75 to 155 s each on 16 vCPUs (AMD EPYC).", "HSE06-D3(BJ) single point, with a search for lower electronic states, 2 runs (90 to 103 atoms): 19 to 24 s each on one H200.", "rev-vdW-DF2 single points on 4 structures in the DFT code, with a search for lower electronic states, 2 runs (105 atoms): 1,922 to 2,742 s each on 16 vCPUs (AMD EPYC 9755, Intel Xeon 6975P-C).", "RPBE single points on 4 structures in the DFT code, with a search for lower electronic states, 2 runs (105 atoms): 846 to 926 s each on 16 vCPUs (AMD EPYC 9755).", "HSE06-D3(BJ) single points on 4 structures in the DFT code, with a search for lower electronic states, 2 runs (105 atoms): 109 to 189 s each on one H100.", "r²SCAN+rVV10 force constants by finite differences in the DFT code, 10 runs (90 to 105 atoms): 1,807 to 5,636 s each on 16 vCPUs (AMD EPYC 9755, Intel Xeon 6975P-C, Intel Xeon Platinum 8259CL, Intel Xeon Platinum 8488C).", "r²SCAN+rVV10 force constants by finite differences in the DFT code, 3 runs (2 to 15 atoms): 21 to 146 s each on 8 vCPUs (AMD EPYC).", "search for bound states with the learned potential PET-MAD and D3(BJ) (105 atoms): 489 s on 16 vCPUs (AMD EPYC 9755).", "search for low forms with the learned potential PET-MAD and D3(BJ) (103 atoms): 1,371 s on 16 vCPUs (AMD EPYC).", "anneals by molecular dynamics, and relaxations with a learned potential, and not DFT (103 atoms): 136 s on one shared H100.", "r²SCAN+rVV10 relaxation of a molecule in the DFT code, with the learned potential OrbMol-v2 choosing the steps, 2 runs (2 to 15 atoms): 13 to 27 s each on 16 vCPUs (AMD EPYC).", "r²SCAN+rVV10 single point of a molecule in the DFT code, with a search for lower electronic states (15 atoms): 29 s on 16 vCPUs (AMD EPYC).", "rev-vdW-DF2 single point of a molecule in the DFT code, with a search for lower electronic states (15 atoms): 20 s on 16 vCPUs (AMD EPYC).", "RPBE single point of a molecule in the DFT code, with a search for lower electronic states (15 atoms): 13 s on 16 vCPUs (AMD EPYC).", "ωB97M-V single point of a molecule in the DFT code, with a search for lower electronic states (15 atoms): 22 s on one H200.", "ωB97M-V single point of a molecule in the DFT code, with a search for lower electronic states (2 atoms): 60 s on 8 vCPUs (AMD EPYC)."]}